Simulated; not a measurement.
{"formula": "La6Ru2Zn", "space_group": "C2/m", "property": "Mössbauer parameters", "of": {"nucleus": "99Ru"}, "method": {"name": "r²SCAN", "program": "dft", "known_error": "In our tests its isomer shifts missed 11 measured ones by 0.06 mm/s on average, of a range of 1.9."}, "notes": ["The parameters are for atoms at rest. Velocities are for the γ ray of 89.4 keV. The coupling is eQVzz, for the excited level's tabulated quadrupole moment Q of +231 mb (Stone, IAEA, INDC(NDS)-0833, 2021).", "The isomer shift is against Ru metal, from the density at the nucleus by a straight line that is fitted to the measured shifts of 11 sites. Four of those are complex ions, which we calculated in salts of our own choice. We haven't compared this nucleus's calculated couplings with measured ones."], "structure": {"cell": {"a": 10.468, "b": 5.306, "c": 9.23, "beta": 99.49}, "sites": [["La", "4i", 0.0648, 0, 0.3424], ["La", "4i", 0.3089, 0, 0.8861], ["La", "4i", 0.3822, 0, 0.3368], ["Ru", "4i", 0.2732, 0, 0.6207], ["Zn", "2a", 0, 0, 0]], "relaxed_in": "r²SCAN", "starting_structure": "a calculated one from the Alexandria database"}, "values": {"sites": {"Ru": {"isomer_shift_mm_per_s": -0.07, "quadrupole_coupling_mm_per_s": 1.19, "Vzz_1e21_V_per_m2": 15.4, "asymmetry": 0.15, "Vzz_axis": "towards a neighbouring La"}}}, "ground_state": {"method": "r²SCAN", "program": "dft", "energy_above_hull_meV_per_atom": 56, "magnetic_order": "none"}, "notes_on_the_results": {"notes": ["By Löwdin's projections, Ru's d orbitals hold 7.41 electrons, and dxy + dx²−y² − (dxz + dyz)/2 − dz² is +0.14, with z along the axis of Vzz. These counts move charge from anions to cations, so they compare only between sites with like neighbours, and to about 0.03 electron. A positive imbalance makes Vzz more positive, but uneven p orbitals, which aren't counted, often outweigh it."]}, "run_times": {"this_property": ["r²SCAN single point with electric field gradients, 2 runs (9 atoms): 34 s (720 k-points) and 51 s (1,600 k-points) on 16 vCPUs (AMD EPYC).", "r²SCAN single point (9 atoms, 384 k-points): 18 s on 16 vCPUs (AMD EPYC).", "Together these used 27 vCPU-minutes."]}}